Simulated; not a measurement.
{"formula": "Ti2IBrCl2", "space_group": "Pmn2_1", "property": "effective masses", "method": {"name": "r²SCAN+U+rVV10 without spin–orbit coupling or phonons, as the bare bands' conductivity masses, averaged over each edge's carriers at 300 K", "program": "The DFT code and BoltzTraP2 26.3.1"}, "notes": ["The layers lie in the ab plane.", "A carrier's mass is the harmonic mean over directions.", "The distance to the next band is the least at one k-point, among the states within 0.1 eV of the edge.", "The masses are averaged over magnetic domains.", "The moments are held in their order, which a real crystal may have lost at 300 K. Another order, even of nearly the same energy, can halve or double a heavy mass.", "Values are capped at 50 mₑ. A heavier mass is only rough, and the interpolation's noise can make it far too light.", "These masses can depend strongly on the U, and with the same U two codes differed by a quarter in one of our tests. Real carriers in such a crystal may hop as small polarons, which are left out.", "The remaining notes are on the crystal's structure and ground state.", "In our tests on five chlorides and bromides, the gap in r²SCAN with a U was up to 1.5 eV too narrow.", "r²SCAN+U+rVV10 can choose the wrong magnetic order, or give one to a crystal that really has none."], "caution": "Some of these results are doubtful; see the notes after them.", "values": {"electron_mass_mₑ": 7.3, "electron_masses_by_direction_mₑ": {"along a": 4.2, "along b": 6.4, "along c": "over 50"}, "electron_mass_within_layers_mₑ": 5.1, "electron_density_of_states_mass_mₑ": 6.7, "effective_density_of_conduction_states_at_300_K_per_cm3": 4.4e+20, "distance_to_the_next_conduction_band_of_its_spin_eV": 0.0, "hole_mass_mₑ": 11, "hole_masses_by_direction_mₑ": {"along b": 6.2, "along a": 9.2, "along c": "over 50"}, "hole_mass_within_layers_mₑ": 7.4, "hole_density_of_states_mass_mₑ": 11, "effective_density_of_valence_states_at_300_K_per_cm3": 9e+20, "distance_to_the_next_valence_band_of_its_spin_eV": 0.0}, "structure": {"cell": {"a": 3.887, "b": 6.658, "c": 13.015}, "sites": [["Ti", "2a", 0, -0.1167, -0.0021], ["Ti", "2a", 0, 0.6121, 0.5], ["I", "2a", 0, 0.9515, 0.639], ["Br", "2a", 0, 0.2813, 0.3785], ["Cl", "2a", 0, 0.219, 0.9003], ["Cl", "2a", 0, 0.5546, 0.0996]], "relaxed_in": "r²SCAN+U+rVV10 (U = 1.4 eV on Ti)", "starting_structure": "a calculated one from the Open Quantum Materials Database"}, "ground_state": {"method": "r²SCAN+U+rVV10", "program": "dft", "energy_above_hull_meV_per_atom": 23, "magnetic_order": "antiferromagnetic"}, "notes_on_the_results": {"notes": ["Electrons: 4.18 mₑ along a, 6.41 along b and 58 along c, with a harmonic mean of 7.27. Within the layers the mass runs from 4.18 mₑ along a to 6.41 along b, with a harmonic mean of 5.06. Their density-of-states mass, with all bands and valleys, is 6.74 mₑ. At the edge's own wavevector, the next band of its spin lies 0.02 eV higher. Among the states within 0.1 eV of the edge, that vertical distance falls to zero.", "Holes: 6.16 mₑ along b, 9.19 along a and 70 along c, with a harmonic mean of 10.5. Within the layers the mass runs from 6.16 mₑ along b to 9.19 along a, with a harmonic mean of 7.38. Their density-of-states mass, with all bands and valleys, is 10.9 mₑ. At the edge's own wavevector, the next band of its spin lies 0.02 eV lower. Among the states within 0.1 eV of the edge, that vertical distance falls to zero.", "The magnetic cell is twice as large as the crystal's primitive cell. That folds the bands, so the next band can be the same one, brought from another wavevector.", "The remaining notes are on the crystal's structure and ground state.", "The crystal's relaxation moved far from the starting structure.", "In its magnetic order, a distortion strains the crystal by up to 0.2% and shifts atoms by up to 0.02 Å, which is averaged out in the structure that is given."], "on_the_method": {"known_error": "We have no test on magnets or on bands as narrow as its electrons' and holes', whose masses depend strongly on the functional and the U, and whose real carriers often hop as small polarons."}}, "run_times": {"this_property": ["r²SCAN+U+rVV10 single point with band energies, 5 runs (24 atoms, 60 k-points, spin-polarised): from 73 s (bands at 36 k-points) to 10 min (bands at 320 k-points) on 16 vCPUs (Intel Xeon), summing to 30 min.", "BoltzTraP2, band interpolation and Boltzmann transport (24 atoms, 24 bands, 249 irreducible k-points): 9 s on 4 vCPUs (AMD EPYC).", "Together these used 8.0 vCPU-hours."]}}